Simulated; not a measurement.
{"formula": "AuF4", "space_group": "Fdd2", "property": "refractive index and optical absorption", "method": {"name": "r²SCAN by independent particles, moved to HSE06's gap, without excitons, local fields, phonons or spin–orbit coupling", "program": "dft", "known_error": "We have no test on magnets, and in our tests on 54 other crystals with direct gaps over 1.2 eV, it missed the refractive index measured below the gap by 3% on average."}, "notes": ["Spin–orbit coupling, which is left out, narrows the band gap by an estimated 0.07 eV, and may move the onsets by as much.", "The onsets share the error of HSE06's gap. We have no test on such magnets, and in our tests on 44 magnetic insulators of 3d metals HSE06 missed the measured gap by 0.7 eV on average.", "The remaining notes are on the crystal's structure and ground state.", "r²SCAN can choose the wrong magnetic order, or give one to a crystal that really has none."], "caution": "Some of these results are doubtful; see the notes after them.", "structure": {"cell": {"a": 9.63, "b": 10.308, "c": 5.6}, "sites": [["Au", "8a", 0, 0, 0], ["F", "16b", 0.115, 0.0765, 0.2564], ["F", "16b", 0.116, 0.0756, 0.7658]], "relaxed_in": "r²SCAN", "starting_structure": "a calculated one from the Alexandria database"}, "values": {"refractive_index_at_long_wavelengths": 2.16, "electronic_permittivity": 4.67, "refractive_index_at_589_nm": 3.19, "refractive_index_at_589_nm_by_polarisation": {"along a": 3.23, "along b": 3.58, "along c": 2.7}, "birefringence_at_long_wavelengths": 0.22, "birefringence_at_589_nm": 0.932, "abbe_number": null, "onset_of_direct_absorption_at_1_per_μm_eV": 2.09, "onset_above_band_gap_eV": 0.11, "onset_of_direct_absorption_at_10_per_μm_eV": 2.12, "direct_absorption_at_589_nm_per_μm": 6.9, "efficiency_of_an_ideal_solar_cell_0.5_μm_thick_by_direct_absorption_percent": 19.6}, "ground_state": {"method": "r²SCAN", "program": "dft", "energy_above_hull_meV_per_atom": 39, "magnetic_order": "antiferromagnetic"}, "notes_on_the_results": {"notes": ["Every transition is moved up by 1.31 eV, which makes the least direct gap 2.09 eV, as in HSE06. The band gap in HSE06 is 1.97 eV, and without phonons nothing is absorbed between the two.", "The transition across r²SCAN's least direct gap is weak: its Kane energy 2|p|²/m is 0.02 eV, as a mean over polarisations (0.02 along a, 0.02 along b and 0.01 along c). No transition at that point up to 3.0 eV higher has a mean Kane energy of 1 eV. But absorption is strong just above that gap, so the transition across the least direct gap doesn't describe the edge.", "Up to 9 eV, the mean ε₂, smoothed, has 5 peaks, of which the lowest in energy and the most prominent are 5.1 at 2.5 eV, 3.0 at 4.4 eV, 5.6 at 5.6 eV and 5.0 at 7.2 eV.", "Light of 589 nm lies above the direct gap, so the index there is the real part of a complex one, which we haven't tested and which can change fast with the wavelength. The mean index doesn't rise from 656 nm to 486, where it is 2.56 and 2.08, so it has no Abbe number.", "Sunlight (AM1.5G) offers 15.2 mA/cm² above the band gap of 1.97 eV, of which a film 500 nm thick on a mirror, with no reflection at its front, absorbs 12.7 by direct transitions. With only the radiative loss of a perfect absorber with that gap, a film's efficiency would be 19.6%. That is as uncertain as the absorption near the edge.", "The shift exceeds the gap that it corrects, so the strength of the absorption near the edge is uncertain. Where that absorption is strong, the index is uncertain too, even at long wavelengths. In a magnet one shift for all transitions is crude, and those within an ion's own shell, which colour many such crystals, are missing. Its magnetic order, with its orbitals, has less symmetry than the given structure, and so adds to any difference between polarisations. Domains, or warmth, would average that part out. If p, d or f levels of Au form a band edge, spin–orbit coupling mixes them, which can brighten a weak or forbidden transition, though not one that parity forbids.", "The order of its spins splits polarisations that the given structure makes alike, so the spread of the onsets is unsure, and the birefringence may owe something to that order.", "The remaining notes are on the crystal's structure and ground state.", "In its magnetic order, a distortion strains the crystal by up to 0.2% and shifts atoms by up to 0.01 Å, which is averaged out in the structure that is given.", "Without a U, the gap in r²SCAN of a compound with moments on an open d shell can be several times too narrow."]}, "run_times": {"this_property": ["HSE06 single point with band energies (20 atoms, 32 k-points, bands at 6 k-points, spin-polarised): 1.7 min on 16 vCPUs (AMD EPYC).", "r²SCAN single point with independent-particle optics, 2 runs (20 atoms, 128 k-points, spin-polarised): 2.1 min (1 k-point for the optics, 26 empty bands) and 24 min (60 empty bands) on 16 vCPUs (AMD EPYC).", "Together these used 7.3 vCPU-hours."]}}